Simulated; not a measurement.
{"formula": "Mg3Nb2O8", "space_group": "Cmce", "property": "point defect", "of": {"defect": "interstitial Nb"}, "method": {"name": "r²SCAN supercell at one k-point, searched from several starting structures in PBEsol, relaxed in VASP, given its energies by single points in our DFT code, corrected for its size, and set against HSE06's band edges", "program": "VASP 6.6.1 for the supercells' structures, with our DFT code for their energies, our DFT code for the band edges and the permittivity, and pydefect 0.10.1 for the correction", "known_error": "This sort of defect wasn't checked systematically, but donors' levels deeper than 0.1 eV were 0.4 eV from measured ones on average, and anion vacancies' 0.6 eV; formation energies were 0.5 eV off for Schottky and Frenkel pairs, nearly all in halides, and a like calculation of neutral oxygen vacancies was 0.8 eV off. All those tests but the oxygen vacancies' had VASP's energies for the supercells, and not our DFT code's. The cells weren't relaxed again in our DFT code, which would usually change the energies only slightly. A capture's relaxation and emission peak are more sensitive to that."}, "notes": ["Charges from +5 to −3 were calculated, in a supercell of 78 atoms whose images lie 10.5 Å apart. There, at one mean-value k-point, away from Γ, VASP relaxed 24 defect structures with PBEsol, and then, with r²SCAN, the best at each charge that the defect held. A relaxation stops, often at its first step in the second functional, once it is predicted to gain under 4 meV more in the first or 8 meV in the second, and that gain is counted. One that runs out of steps may have up to 50 meV left. The size correction (after Kumagai and Oba) uses a static permittivity of 8.1 to 9.1 by axis.", "The remaining notes are on the crystal's structure and ground state.", "In a wide-gap oxide of Ti, V, Nb, Ta, Mo or W, the gap in r²SCAN is typically 0 to 15% below the measured edge of absorption, by our tests."], "caution": "Some of these results are doubtful; see the notes after them.", "structure": {"cell": {"a": 6.124, "b": 11.861, "c": 8.574}, "sites": [["Mg", "4a", 0, 0, 0], ["Mg", "8e", 0.25, 0.1305, 0.25], ["Nb", "8f", 0, 0.1246, 0.6176], ["O", "8f", 0, 0.0012, 0.2423], ["O", "8f", 0, 0.2434, 0.2322], ["O", "16g", 0.2418, 0.1162, 0.4917]], "relaxed_in": "r²SCAN", "starting_structure": "a guess, made by putting other elements into another crystal's structure, and relaxing or resizing it with learned potentials"}, "values": {"host_band_gap_eV": 6.11, "stable_charges": null, "transition_levels": [{"charges": "+5/+4", "above_valence_band_eV": 2.45, "below_conduction_band_eV": 3.66}, {"charges": "+4/+3", "above_valence_band_eV": null, "below_conduction_band_eV": null}, {"charges": "+3/+2", "above_valence_band_eV": null, "below_conduction_band_eV": null}, {"charges": "+2/+1", "above_valence_band_eV": 4.0, "below_conduction_band_eV": 2.11}, {"charges": "+1/0", "above_valence_band_eV": null, "below_conduction_band_eV": null}, {"charges": "0/-1", "above_valence_band_eV": null, "below_conduction_band_eV": null}, {"charges": "-1/-2", "above_valence_band_eV": 5.56, "below_conduction_band_eV": 0.55}, {"charges": "-2/-3", "above_valence_band_eV": 5.85, "below_conduction_band_eV": 0.26}], "formation_energy_with_fermi_level_at_valence_band_top_eV": {"+5": -14.78, "+4": -12.34, "+3": null, "+2": -4.45, "+1": -0.45, "0": null, "-1": 9.62, "-2": 15.18, "-3": 21.03}, "formation_energy_with_fermi_level_in_mid_gap_eV": -0.11, "growth_for_these_energies": {"favours_the_defect": "most", "chemical_potentials_from_elements_at_0_K_eV": {"Nb": -0.86}, "in_equilibrium_with": ["the phases into which the crystal would decompose, in its place", "solid Mg₄Nb₂O₉ from the Materials Project", "solid MgNb₂O₆ from the Materials Project", "solid MgNb₂O₄ from our own calculations"]}, "opposite_growth": {"chemical_potentials_from_elements_at_0_K_eV": {"Nb": -7.7}, "in_equilibrium_with": ["the phases into which the crystal would decompose, in its place", "O₂ gas at 1000 K and 1 bar", "solid Mg₄Nb₂O₉ from the Materials Project", "solid MgNb₂O₆ from the Materials Project"], "adds_to_formation_energy_eV": 6.85}, "unpaired_electrons": {"+5": 0, "+4": 1, "+3": 0, "+2": 1, "+1": 0, "0": null, "-1": 0, "-2": 1, "-3": 0}, "capture_of_a_carrier": {"charge_before": 5, "captures": "electron", "zero_phonon_line_eV": 3.66, "relaxation_energy_eV": 0.55, "mean_phonon_energy_meV": 68, "huang_rhys_factor": 8.0, "classical_barrier_to_nonradiative_capture_eV": 4.46, "emission_peak_if_radiative_eV": 3.12, "emission_width_at_300_K_eV": 0.49}}, "ground_state": {"method": "r²SCAN", "program": "our DFT code", "energy_above_hull_meV_per_atom": 46, "magnetic_order": "none"}, "notes_on_the_results": {"notes": ["Aligned by the mean electrostatic potential, HSE06's valence-band top lies 0.75 eV below r²SCAN's, and its conduction-band bottom 0.39 eV above r²SCAN's, whose gap is 4.97 eV with the supercell's settings. Unless it is said below, a deep level stays put while those edges move, so its depth changes by that edge's shift.", "The formation energies and levels are from single points in our DFT code with r²SCAN, at the same k-point, on the structures that VASP relaxed: the perfect cell's and the defect's at charges of +5, +4, +3, +2, +1, 0, −1, −2 and −3. The elements' energies are our DFT code's too, as the chemical potentials are. The structures, the spins, the orbitals that decide which states count and the relaxation that follows a capture are VASP's. So are r²SCAN's own gap and band edges above, and the energy by which the perfect crystal traps a carrier, which therefore compares only roughly with the energies here.", "At a charge of +2, with one unpaired electron and 55% of the atoms' spin on one Nb, it has 5 O at 1.85 to 2.20 Å, and one Nb atom has moved 1.3 Å away from it. At a charge of +4, with one unpaired electron and 84% of the atoms' spin on three Nb, it has 6 O at 1.92 to 2.24 Å, and 2 Nb atoms have moved 1.5 Å away from it. At a charge of +1, it has 6 O at 1.87 to 2.27 Å, and one Nb atom has moved 1.2 Å away from it. At a charge of +5, it has 6 O at 1.88 to 2.24 Å, and 2 Nb atoms have moved 1.6 Å away from it. At a charge of 0, with one unpaired electron and 78% of the atoms' spin on three Nb, it has 6 O at 1.93 to 2.22 Å, and one Nb atom has moved 1.1 Å away from it.", "These energies put the crystal 46 meV per atom above its competing phases of other formulas, so it is taken as level with them, which narrows the chemical potentials' range or fixes them. From its element at 0 K, whatever else that would form, it costs 0.86 eV less.", "At a charge of +5 the defect can capture an electron from the conduction-band bottom, which frees 3.66 eV. The atoms then move, by 1.5 amu^½ Å in mass-weighted distance, and give 0.55 eV to phonons, so the emission peaks at 3.12 eV. Of that relaxation, 0.19 eV is the correction for the cell's size, mostly for the ions' polarisation beyond it. The motion and its forces are only those within the cell. By the forces that set off that motion, the phonons' mean energy is 68 meV, and so the Huang–Rhys factor is 8.0. That makes the band 0.45 eV wide at half its height in the cold, and 0.49 eV at 300 K. The two states' parabolas cross 4.5 eV up, which is the classical barrier to capture without light. Any error in HSE06's gap passes into these energies. Stiff modes rule the phonons' mean energy, so the Huang–Rhys factor is a lower bound. This isn't the light of a transition within Nb's own d or f shells, which wasn't calculated. The electron is taken from its band's edge, though by this method it first traps itself in this crystal, by 0.91 eV, which would lower the zero-phonon line by as much. In our tests in GaN, this method's emission peaks were 0.15 to 0.9 eV too low.", "Where Nb has a partly filled d or f shell, its levels are less sure, since r²SCAN misplaces such a shell. That near the conduction-band bottom, and at so high a charge, (−2/−3) may not lie in the gap at all, given the error of the correction for the cell's size. At a charge of +5 the correction for the cell's size is 5.1 eV. It takes the charge as a point, and hasn't been tested here at so high a charge, so what rests on that state is less sure than usual.", "The closed shell at a charge of +3 came out unstable beside a stable open one, from whose structure it wasn't started. So a lower form or spin of it may have been missed, and its energy and levels aren't settled.", "These numbers aren't settled, and are only for information. With the Fermi level at the valence-band top, the formation energy came out at −7.50 eV at a charge of +3. Counted from the valence-band top, the runs put the level (+4/+2) at 3.94 eV.", "O₂ is taken as no richer than at 1000 K and 1 bar, and all else is at 0 K. With the Fermi level near enough to the valence-band top its energy is below zero, so it would form until it had pushed the Fermi level back.", "The size correction reaches 5.1 eV, so the energy at a charge of +5, +4 and +3 is less sure. The level (−2/−3) lies inside r²SCAN's own conduction band, and would leave the gap if it moved with that edge to HSE06's. By this method, the last electron at a charge of −1, −2 and −3 is bound hardly more deeply, if at all, than one that traps itself in the perfect crystal, which gains 0.91 eV with its self-interaction avoided. So it may belong or pass to the host, and those charges may not be stable. Its structure at a charge of +3, −1, −2 and −3 isn't described here, and may differ by bonds that are broken or made. Each charge's spin was chosen at a k-point that splits degenerate levels, and in PBEsol unless another came close there, so a higher one may be the true one. Only its likeliest places were calculated, so a lower one may have been missed. Only the nearest neighbours are listed, so longer bonds may be left out. In such a compound of Nb, HSE06's gap may be too wide as well as too narrow, and the levels' depths err with it. The edges' error also passes into the formation energies of charged states, and of those with a shallow or localised carrier.", "At some charges this defect may be lower with a carrier that traps itself beside it, since such a trap wasn't sought at every charge. So the values that this is likeliest to change aren't given, and the others are for the structures that were found."]}, "run_times": {"this_property": ["Our DFT code, r²SCAN single point (26 atoms, 45 k-points): 11 s on 4 vCPUs (Intel Xeon).", "Our DFT code, HSE06 single point with band energies (26 atoms, 3×3×3 k-mesh, bands at 4 k-points): 2.0 min on 16 vCPUs (Intel Xeon).", "Our DFT code, r²SCAN single point with band energies (26 atoms, 90 k-points, bands at 4 k-points): 23 s on 4 vCPUs (Intel Xeon).", "Our DFT code, r²SCAN DFPT Γ-point phonons, permittivity and Born charges with their ground state (26 atoms, 45 k-points, further k-points of its own for the field's response): 55 s on 16 vCPUs (AMD EPYC).", "pydefect, finite-size charge corrections, 31 runs: 2 to 3 s each on 4 vCPUs, summing to 68 s.", "Our DFT code, r²SCAN single point, 10 runs (1 k-point): from 11 s (79 atoms, charged cell) to 91 s (79 atoms, spin-polarised, charged cell) on 4 vCPUs, summing to 6.7 min.", "Its runs, timed or not, include those on the perfect crystal, and any on an element, but not those behind its hull of competing phases."]}}